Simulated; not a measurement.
{"formula": "NaCd(CO3)2", "space_group": "C2/c", "property": "band gap", "method": {"name": "HSE06, without phonons or spin–orbit coupling", "program": "dft", "known_error": "In our tests HSE06 and r²SCAN disagreed on which magnets are half-metals, as on Co₂MnSi and Co₂FeSi, and we have no test of one spin's gap against measurement."}, "notes": ["HSE06 exaggerates a metal's splitting of the spins, and can make a half-metal of one that really has no such gap, or no moments.", "The calculation keeps the crystal's symmetry, so it could miss a gap that needs orbitals or charges to order, or atoms to pair.", "The remaining notes are on the crystal's structure and ground state.", "r²SCAN can give a metal moments that are too large, or that the real one lacks, and can choose the wrong order."], "caution": "The crystal's structure or ground state is in some doubt; see the notes after the results.", "values": {"band_gap_eV": 0.0, "gap_of_one_spin_eV": 5.87, "sizes_of_the_largest_moments_within_atomic_spheres_μB": {"O": 0.13}}, "structure": {"cell": {"a": 7.952, "b": 9.844, "c": 6.561, "beta": 107.92}, "sites": [["Na", "4e", 0, 0.0864, 0.25], ["Cd", "4e", 0, 0.5969, 0.25], ["C", "8f", 0.2478, 0.342, 0.2419], ["O", "8f", 0.1171, 0.4112, 0.1205], ["O", "8f", 0.1303, 0.0981, 0.6188], ["O", "8f", 0.2513, 0.2871, 0.7818]], "relaxed_in": "r²SCAN", "starting_structure": "a calculated one from the Alexandria database"}, "ground_state": {"method": "r²SCAN", "program": "dft", "energy_above_hull_meV_per_atom": 82, "band_gap_eV": 0.0, "magnetic_order": "ferromagnetic", "kind_of_order_is_decided_in_this_method": false}, "notes_on_the_results": {"notes": ["It is a half-metal in HSE06: the majority spin has a gap of 5.87 eV, with the Fermi level about 1.2 eV above the gap's lower edge.", "In r²SCAN it is a half-metal too.", "The remaining notes are on the crystal's structure and ground state.", "The crystal's carriers and moments are those of holes in its anions' p bands. A functional without exact exchange spreads such holes too far, and so can a hybrid on the same symmetric structure. A real crystal would probably trap them, on single anions or in bonds between two, and not be a magnetic metal."]}, "run_times": {"this_property": ["HSE06 single point with band energies (20 atoms, 64 k-points, bands at 5 k-points, spin-polarised): 78 s on 16 vCPUs (Intel Xeon)."]}}